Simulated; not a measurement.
{"formula": "C16H12BrN3S", "space_group": "P-1", "property": "orbital make-up of the electronic states", "method": {"name": "r²SCAN+rVV10, with Löwdin's projections of the states", "program": "our DFT code", "known_error": "In our tests on 61 crystals, our DFT code and VASP agreed within 0.05 eV on a centre and 1 point on a share nine times in ten, but another choice of orbitals often changes a share by 10 to 60% of itself, and typically moves a centre by 0.1 eV, or by 0.3 for an early metal's d and 0.7 for a metal's p."}, "notes": ["Our DFT code projects the states on free atoms' orbitals, made orthogonal by Löwdin's method, and our own script averages over energy, so counts and shares are approximate.", "A shell's centre is the mean energy of the middle 80% of its filled states, over all its element's atoms, and its marks are the means around their 10% and 90% points. Its count includes its share of the bonds, so a formally empty shell has one too.", "Energies are from the valence-band top, and states are counted down to −12 eV. A shell may have gaps between its marks, so its centre is a mean and needn't be a level. Weight in a distant band can pull a mark far out, and the centre too.", "The shares of the highest filled and the lowest empty state are means over any states that are degenerate with them. Those within 0.3 eV can differ, since a flatter band nearby can outweigh that state.", "The rest of the states lies in shells that aren't named, such as most elements' outer s, or in no orbital, as between the atoms.", "These states are calculated without spin–orbit coupling, which would split Br 4p."], "caution": "Some of these results are doubtful; see the notes after them.", "structure": {"cell": {"a": 6.809, "b": 8.16, "c": 13.614, "alpha": 100.6, "beta": 103.7, "gamma": 102.98}, "sites": [["C", "2i", 0.0841, 0.2804, 0.0607], ["C", "2i", 0.104, 0.0712, 0.2047], ["C", "2i", 0.1155, 0.9681, 0.2744], ["C", "2i", 0.1715, 0.2543, 0.2401], ["C", "2i", 0.1971, 0.0405, 0.3827], ["C", "2i", 0.215, 0.939, 0.4555], ["C", "2i", 0.2213, 0.5983, 0.5879], ["C", "2i", 0.2261, 0.5448, 0.2114], ["C", "2i", 0.2383, 0.5124, 0.669], ["C", "2i", 0.2375, 0.8612, 0.5237], ["C", "2i", 0.2522, 0.3272, 0.349], ["C", "2i", 0.2627, 0.7774, 0.6049], ["C", "2i", 0.2649, 0.2228, 0.4177], ["C", "2i", 0.3037, 0.6049, 0.7715], ["C", "2i", 0.3349, 0.8748, 0.7118], ["C", "2i", 0.3564, 0.7876, 0.7951], ["H", "2i", 0.0774, 0.8046, 0.9623], ["H", "2i", 0.0406, 0.0098, 0.122], ["H", "2i", 0.0589, 0.8282, 0.2449], ["H", "2i", 0.0846, 0.3833, 0.0201], ["H", "2i", 0.1394, 0.586, 0.2651], ["H", "2i", 0.1861, 0.2051, 0.0353], ["H", "2i", 0.1717, 0.5201, 0.5084], ["H", "2i", 0.1946, 0.604, 0.1462], ["H", "2i", 0.1984, 0.3716, 0.6495], ["H", "2i", 0.3093, 0.4667, 0.3792], ["H", "2i", 0.3315, 0.281, 0.5008], ["H", "2i", 0.3945, 0.5947, 0.2529], ["N", "2i", 0.1598, 0.3577, 0.172], ["N", "2i", 0.3907, 0.0477, 0.7469], ["N", "2i", 0.428, 0.8963, 0.8905], ["S", "2i", 0.4622, 0.0902, 0.8726], ["Br", "2i", 0.3293, 0.4949, 0.8824]], "relaxed_in": "r²SCAN+rVV10", "starting_structure": "a measured one from the Crystallography Open Database"}, "values": {"filled_shells": {"C 2p": {"electrons_per_atom": 2.7, "centre_eV": -5.79, "lower_mark_eV": -10.0, "upper_mark_eV": -2.0}, "H 1s": {"electrons_per_atom": 0.7, "centre_eV": -6.51, "lower_mark_eV": -10.2, "upper_mark_eV": -4.1}, "N 2p": {"electrons_per_atom": 3.3, "centre_eV": -5.13, "lower_mark_eV": -9.2, "upper_mark_eV": -1.8}, "S 3p": {"electrons_per_atom": 3.1, "centre_eV": -5.37, "lower_mark_eV": -9.4, "upper_mark_eV": -2.4}, "Br 4p": {"electrons_per_atom": 5.0, "centre_eV": -3.88, "lower_mark_eV": -7.1, "upper_mark_eV": -2.5}}, "shares_within_0.3_eV_of_the_valence_band_top_percent": {"C 2p": 63, "N 2p": 28, "H 1s": 7, "Br 4p": 1, "the rest": 1}, "shares_within_0.3_eV_of_the_conduction_band_bottom_percent": {"C 2p": 41, "N 2p": 32, "S 3p": 21, "Br 4p": 1, "H 1s": 1, "the rest": 4}, "shares_of_the_highest_filled_state_percent": {"C 2p": 62, "N 2p": 29, "H 1s": 7, "the rest": 1}, "shares_of_the_lowest_empty_state_percent": {"C 2p": 45, "N 2p": 29, "S 3p": 19, "Br 4p": 1, "H 1s": 1, "the rest": 4}}, "ground_state": {"method": "r²SCAN+rVV10", "program": "our DFT code", "energy_above_hull_meV_per_atom": 326, "magnetic_order": "none"}, "notes_on_the_results": {"notes": ["What a shell has below the lowest energy that is counted, as in the 2s bands of N, O and F, is left out, so its count can be short. That limit may run through a band here, so the marks and centres of C 2p and H 1s may depend on it.", "The remaining notes are on the crystal's structure and ground state.", "In our tests on crystals of molecules, so narrow a gap in r²SCAN+rVV10 was typically 25 to 40% narrower than HSE06's, which may itself be too narrow."]}, "run_times": {"this_property": ["Our DFT code, r²SCAN+rVV10 single point with density of states (66 atoms, 48 k-points, 360-point k-mesh for the density of states): 3.1 min on 16 vCPUs (AMD EPYC)."]}}